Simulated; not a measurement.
{"material": "amorphous SiO₂/largely crystalline HfO₂ with an oxide layer of Ho, at 10.9×10¹⁴ cations/cm²", "family": "thinner and thicker dipole layers between amorphous silica and largely crystalline hafnia", "design": {"dopant": "Ho", "codopant": null, "share": 50, "cations": 12}, "added_cations_1e14_per_cm2": {"Ho": 10.88}, "method": "Learned potentials made this structure. NEP89 quenched the two films, and PET-MAD relaxed them, and then, with every mass set to 25 u, melted the middle of the stack at 5000 K, held it at 3200 K for 4.5 ps, cooled it to 1400 K in 9 ps and then to 100 K, and relaxed it. r²SCAN in our DFT code at 500 eV (PAW, Γ point, dipole correction) then relaxed it for up to 12 steps, towards 0.12 eV/Å. Atoms tagged 0 stayed where the potentials put them, and those tagged 2 moved as one body. The undoped stacks' and crystalline oxides' values were calculated beforehand in our DFT code, with the same PAW files. A threshold shift is the vacuum step of a blank, which is the same stack with a layer of HfO₂, less this stack's. The learned potential is poor for open 4f shells, so it melted Y in place of Ho, and only the DFT relaxation tells the two apart. There Ho is trivalent, with its 4f electrons held in the core, so their levels are left out of the gap. The blank's layer has as many cations as this one. What HSE06 adds to the blank is taken from a blank with eight. No cell was tested for whether bonds still join the silica to the hafnia.", "check_against_measurements": "At this dose the method failed its check. With La, Al and Y, mean shifts from the blank were 0.37 V off, where predicting no shift gives 0.29, though the three came out in the measured order. From the stack with no layer, which wasn't the check's zero, they were 0.20 V off. The measured values were interpolated or scaled from other doses, and the other elements and quantities are unchecked at this one. No measured shift was compared for Ho.", "limits": "There is no silicon channel, gate metal or fixed charge, and the layer was put at the interface by hand. The potentials have no explicit long-range electrostatics. PET-MAD's energies favour large dipoles more than r²SCAN's do, so it probably exaggerates differences between layers. The slab's free faces can set its gap. The melt's height is fixed by an assumed volume for each oxide, which the added thickness mostly repeats.", "note": "This is one small glass. Its step scatters from glass to glass by 0.6 to 1.2 V, depending on the layer, so only the mean of many is a prediction. A state's shares are as our DFT code divides it among the atoms, and another division would give other shares.", "caution": "Some of these results are doubtful; see the notes after them.", "zero_of_the_shifts": "The blank only adds HfO₂ to HfO₂, which should shift nothing, yet its vacuum step lies 0.41 ± 0.05 V from that of the stack with no layer, for an unknown cause. So the zero of these shifts is unsure by about that much, and those from the blank were mostly more negative than the measured ones.", "threshold_shift_of_all_cells_V": {"mean": -0.715, "standard_error": 0.075, "cells": 128, "mean_from_the_stack_with_no_layer": -0.305}, "r2SCAN": {"vacuum_step_hafnia_less_silica_eV": -1.727, "slab_gap_eV": 3.437, "highest_filled_state_shares": {"O": 0.95, "Si": 0.01, "Hf": 0.01, "Ho": 0.04}, "lowest_empty_state_shares": {"O": 0.49, "Si": 0.0, "Hf": 0.25, "Ho": 0.25}, "threshold_shift_V": -0.344, "largest_force_left_eV_per_angstrom": 0.891, "dopants": {"Ho": {"effective_coordination_number": 5.09, "oxygen_bond_angstrom": 2.234, "share_of_its_oxygens_on_Si": 0.34, "share_of_its_oxygens_on_Hf": 0.64}}, "Si_O_Si_bridges": 42, "oxygens_on_one_Si": 12, "O_O_bonds": 0}, "structure_from_the_learned_potentials": {"cell_angstrom": [10.5, 10.5, 31.0], "elements": "O O O Si O O Si Si O O O O O O Si O O Si Si O O O Si O O Si Si Si Si O O O Si Si O O O O O O O O O Si O Si O O O O O O Si Si Si O Si O Si O Si O O Si O Si Si O O O O O O O Hf Hf O O O Hf O O O Hf O Hf Hf O O O O Hf O Hf O O Hf O Hf O Hf O O Hf O Hf O O O O O O Hf O O O O Hf Hf Hf O O O O O Hf O Hf O O O Hf Hf Hf O O Hf O Hf O O O O O Ho Ho Ho O O Ho Ho O Ho O Ho O O O O O O O O Ho O O O O O Ho Ho Ho Ho O", "tags": "010101000100110001111001111100000010100001110011001100111000000011110011212111122111122221111111211112222122122221112211222111121211211221221121111111111111111111111111111111", "positions_angstrom": [[1.491, 1.993, 9.0], [4.796, 8.6, 10.485], [9.067, 2.102, 5.494], [4.783, 9.042, 12.03], [9.126, 8.83, 7.652], [2.375, 0.853, 17.424], [10.117, 4.784, 8.376], [3.852, 3.66, 6.663], [1.049, 8.034, 7.719], [4.254, 7.898, 13.068], [8.272, 7.332, 5.652], [5.706, 0.946, 8.221], [7.098, 2.065, 9.991], [0.39, 10.107, 9.192], [5.2, 6.271, 7.278], [8.322, 10.027, 5.457], [3.523, 3.583, 8.223], [0.712, 0.956, 9.967], [3.961, 6.571, 14.066], [8.4, 3.564, 11.82], [8.837, 8.906, 11.995], [2.605, 4.09, 5.751], [10.39, 8.672, 8.654], [1.669, 0.698, 11.258], [8.534, 6.308, 11.612], [9.152, 2.112, 11.832], [7.673, 9.961, 11.573], [8.376, 4.91, 10.817], [1.323, 4.971, 6.126], [8.034, 4.657, 5.848], [4.728, 7.453, 6.272], [4.507, 6.543, 8.725], [7.152, 0.854, 8.972], [3.943, 8.838, 6.568], [2.553, 7.401, 10.283], [4.949, 4.838, 6.573], [9.797, 4.754, 9.955], [9.481, 3.463, 7.672], [6.614, 1.457, 5.775], [8.233, 0.871, 7.753], [0.058, 4.29, 5.386], [7.465, 10.055, 9.966], [2.963, 2.06, 13.231], [3.796, 7.853, 9.404], [1.112, 4.947, 7.754], [1.286, 8.006, 6.106], [9.836, 1.64, 10.456], [2.202, 4.224, 10.497], [4.82, 10.1, 6.141], [6.773, 6.34, 7.539], [6.921, 4.865, 10.206], [9.987, 7.76, 9.912], [9.26, 3.594, 6.055], [5.319, 1.043, 6.631], [2.666, 3.064, 9.515], [3.846, 10.37, 12.318], [3.079, 1.264, 11.844], [9.29, 6.03, 7.737], [9.034, 8.709, 6.027], [0.013, 8.662, 5.378], [8.076, 6.075, 6.655], [2.578, 8.879, 5.718], [1.52, 6.485, 5.629], [8.101, 0.973, 6.13], [6.302, 9.554, 12.368], [10.174, 2.412, 14.538], [9.587, 7.536, 11.472], [0.347, 7.17, 12.36], [3.565, 8.89, 8.147], [4.25, 2.17, 6.235], [3.736, 2.158, 10.579], [8.132, 0.884, 12.29], [6.903, 5.369, 24.916], [0.128, 5.668, 19.67], [4.191, 5.606, 25.016], [4.433, 9.24, 21.094], [8.871, 10.217, 20.175], [3.222, 4.482, 16.152], [5.244, 3.26, 21.579], [4.308, 1.704, 25.055], [8.215, 0.255, 25.058], [4.558, 5.248, 13.328], [2.843, 5.366, 19.403], [9.211, 5.455, 21.362], [4.44, 0.365, 19.732], [6.973, 7.297, 24.229], [1.409, 3.562, 23.446], [5.27, 7.319, 25.448], [10.489, 3.487, 25.035], [5.115, 7.4, 20.896], [5.489, 6.553, 18.001], [0.522, 1.784, 17.409], [0.239, 8.248, 19.338], [9.646, 8.801, 21.357], [8.328, 1.372, 22.654], [4.117, 9.37, 17.188], [9.566, 9.077, 24.851], [0.918, 3.744, 17.693], [9.642, 1.495, 21.029], [10.132, 10.181, 17.341], [5.834, 1.777, 20.418], [8.032, 8.055, 25.622], [8.318, 6.179, 23.084], [9.181, 5.106, 24.609], [5.698, 1.953, 23.622], [1.713, 7.05, 20.233], [2.722, 2.113, 23.973], [4.902, 5.393, 23.201], [3.34, 9.624, 22.797], [2.337, 5.019, 24.452], [2.986, 10.496, 25.215], [8.49, 9.01, 23.14], [6.393, 3.875, 23.467], [9.973, 7.111, 16.406], [0.237, 7.191, 21.807], [2.116, 3.741, 21.517], [10.264, 6.766, 25.095], [4.181, 8.933, 24.685], [3.723, 5.914, 17.36], [8.32, 0.097, 18.288], [4.638, 3.654, 25.53], [5.499, 0.014, 25.175], [8.026, 3.293, 24.514], [6.048, 0.092, 21.596], [2.566, 6.564, 22.024], [1.055, 3.85, 19.712], [2.852, 8.634, 19.881], [9.393, 1.798, 24.392], [7.292, 4.768, 21.368], [0.214, 0.349, 25.002], [2.054, 6.91, 17.358], [4.478, 0.823, 17.656], [6.835, 0.113, 23.549], [9.358, 7.022, 18.291], [9.841, 3.556, 20.865], [2.884, 7.347, 24.911], [1.695, 0.217, 23.482], [5.347, 2.595, 18.581], [1.301, 6.824, 23.704], [5.806, 8.768, 23.282], [0.328, 1.916, 22.887], [0.004, 5.04, 23.027], [0.843, 8.793, 23.818], [8.986, 1.926, 17.555], [6.044, 8.45, 16.674], [9.675, 9.23, 15.369], [5.878, 3.259, 11.171], [10.342, 2.275, 12.92], [8.501, 7.234, 20.474], [4.627, 3.394, 14.63], [2.64, 0.464, 14.847], [9.059, 1.273, 14.899], [1.853, 9.109, 17.634], [0.995, 1.832, 15.356], [7.357, 3.355, 17.724], [5.852, 2.387, 13.132], [2.337, 6.284, 14.077], [6.528, 3.082, 15.802], [6.471, 0.218, 17.548], [0.597, 1.819, 19.518], [10.096, 3.948, 15.007], [7.747, 1.853, 19.793], [8.141, 5.391, 18.398], [6.633, 6.393, 19.818], [1.38, 9.347, 15.426], [7.918, 8.431, 18.066], [0.413, 10.328, 21.743], [4.534, 1.233, 15.617], [7.455, 9.433, 15.276], [6.893, 1.134, 14.659], [3.934, 4.997, 21.307], [2.031, 6.006, 11.748], [1.0, 5.428, 15.749], [4.548, 6.916, 15.555]]}, "structure_after_r2SCAN": {"cell_angstrom": [10.5, 10.5, 31.0], "elements": "O O O Si O O Si Si O O O O O O Si O O Si Si O O O Si O O Si Si Si Si O O O Si Si O O O O O O O O O Si O Si O O O O O O Si Si Si O Si O Si O Si O O Si O Si Si O O O O O O O Hf Hf O O O Hf O O O Hf O Hf Hf O O O O Hf O Hf O O Hf O Hf O Hf O O Hf O Hf O O O O O O Hf O O O O Hf Hf Hf O O O O O Hf O Hf O O O Hf Hf Hf O O Hf O Hf O O O O O Ho Ho Ho O O Ho Ho O Ho O Ho O O O O O O O O Ho O O O O O Ho Ho Ho Ho O", "tags": "010101000100110001111001111100000010100001110011001100111000000011110011212111122111122221111111211112222122122221112211222111121211211221221121111111111111111111111111111111", "positions_angstrom": [[1.491, 1.993, 9.0], [4.892, 8.674, 10.33], [9.067, 2.102, 5.494], [4.837, 9.063, 11.879], [9.126, 8.83, 7.652], [2.564, 0.684, 16.83], [10.117, 4.784, 8.376], [3.852, 3.66, 6.663], [1.049, 8.034, 7.719], [4.498, 7.79, 12.791], [8.272, 7.332, 5.652], [5.706, 0.946, 8.221], [7.168, 2.088, 9.969], [0.42, 10.089, 9.153], [5.2, 6.271, 7.278], [8.322, 10.027, 5.457], [3.523, 3.583, 8.223], [0.699, 0.947, 9.918], [4.243, 6.347, 13.556], [8.4, 3.592, 11.713], [8.759, 8.927, 11.996], [2.605, 4.09, 5.751], [10.39, 8.672, 8.654], [1.689, 0.647, 11.175], [8.587, 6.308, 11.618], [9.114, 2.135, 11.605], [7.658, 10.023, 11.519], [8.408, 4.943, 10.761], [1.323, 4.971, 6.126], [8.034, 4.657, 5.848], [4.728, 7.453, 6.272], [4.507, 6.543, 8.725], [7.152, 0.854, 8.972], [3.943, 8.838, 6.568], [2.601, 7.422, 10.32], [4.949, 4.838, 6.573], [9.902, 4.831, 9.978], [9.481, 3.463, 7.672], [6.614, 1.457, 5.775], [8.233, 0.871, 7.753], [0.058, 4.29, 5.386], [7.469, 10.04, 9.924], [3.09, 2.105, 13.012], [3.818, 7.86, 9.386], [1.112, 4.947, 7.754], [1.286, 8.006, 6.106], [9.762, 1.593, 10.233], [2.193, 4.212, 10.459], [4.82, 10.1, 6.141], [6.773, 6.34, 7.539], [7.003, 4.923, 10.076], [10.083, 7.758, 9.972], [9.26, 3.594, 6.055], [5.319, 1.043, 6.631], [2.663, 3.052, 9.483], [3.829, 10.318, 12.188], [3.122, 1.242, 11.677], [9.29, 6.03, 7.737], [9.034, 8.709, 6.027], [0.013, 8.662, 5.378], [8.076, 6.075, 6.655], [2.578, 8.879, 5.718], [1.52, 6.485, 5.629], [8.101, 0.973, 6.13], [6.298, 9.659, 12.33], [10.356, 2.614, 14.083], [9.538, 7.602, 11.501], [0.229, 7.4, 12.552], [3.565, 8.89, 8.147], [4.25, 2.17, 6.235], [3.758, 2.129, 10.428], [8.213, 0.888, 12.211], [7.088, 5.197, 24.278], [0.352, 5.512, 19.05], [4.376, 5.434, 24.377], [4.621, 9.038, 20.5], [9.026, 10.089, 19.333], [3.386, 4.345, 15.756], [5.402, 3.131, 21.035], [4.492, 1.531, 24.417], [8.4, 0.082, 24.419], [4.949, 5.054, 12.873], [3.052, 5.183, 18.802], [9.375, 5.303, 20.731], [4.566, 0.163, 19.191], [7.157, 7.124, 23.591], [1.594, 3.39, 22.808], [5.454, 7.147, 24.81], [10.674, 3.314, 24.397], [5.249, 7.166, 20.277], [5.733, 6.472, 17.407], [0.642, 1.542, 16.897], [0.408, 8.096, 18.689], [9.813, 8.713, 20.635], [8.53, 1.162, 22.029], [4.332, 9.154, 16.663], [9.75, 8.904, 24.212], [1.0, 3.565, 17.099], [9.699, 1.374, 20.302], [10.501, 9.94, 16.576], [5.972, 1.613, 19.93], [8.216, 7.882, 24.984], [8.503, 6.007, 22.446], [9.366, 4.934, 23.971], [5.883, 1.781, 22.984], [1.881, 6.897, 19.637], [2.906, 1.94, 23.335], [5.086, 5.221, 22.562], [3.522, 9.449, 22.164], [2.522, 4.846, 23.814], [3.17, 10.323, 24.576], [8.675, 8.838, 22.502], [6.578, 3.702, 22.829], [10.268, 6.851, 15.85], [0.411, 7.088, 21.174], [2.346, 3.622, 20.903], [10.449, 6.594, 24.457], [4.365, 8.761, 24.047], [3.956, 5.775, 16.926], [8.585, -0.448, 17.284], [4.823, 3.481, 24.892], [5.684, -0.158, 24.537], [8.211, 3.121, 23.876], [6.252, -0.133, 20.963], [2.758, 6.399, 21.4], [1.28, 3.665, 19.12], [3.02, 8.469, 19.284], [9.577, 1.626, 23.754], [7.425, 4.721, 20.686], [0.398, 0.176, 24.364], [2.294, 6.786, 16.888], [4.692, 0.633, 17.172], [7.02, -0.059, 22.911], [9.59, 6.714, 17.728], [10.041, 3.42, 20.204], [3.069, 7.174, 24.273], [1.879, 0.044, 22.844], [5.506, 2.384, 18.098], [1.486, 6.652, 23.065], [5.99, 8.595, 22.644], [0.503, 1.758, 22.239], [0.186, 4.876, 22.38], [1.028, 8.62, 23.18], [9.135, 1.555, 17.282], [6.206, 8.231, 16.096], [10.202, 8.618, 14.57], [5.834, 3.376, 11.052], [10.437, 2.314, 12.507], [8.749, 7.068, 19.83], [4.816, 3.273, 14.355], [2.774, 0.449, 14.515], [9.04, 1.93, 14.613], [2.063, 8.958, 17.114], [1.066, 1.804, 14.877], [7.582, 3.09, 17.412], [6.008, 2.32, 12.84], [2.615, 6.027, 13.509], [6.626, 2.974, 15.523], [6.629, 0.004, 16.981], [0.882, 1.662, 18.962], [10.448, 4.174, 14.278], [7.849, 1.983, 19.518], [8.363, 5.124, 17.888], [6.868, 6.351, 19.189], [1.759, 9.103, 14.845], [8.016, 7.998, 17.521], [0.57, 10.166, 21.082], [4.75, 1.092, 15.149], [8.128, 9.391, 15.18], [7.093, 1.144, 14.362], [4.178, 4.889, 20.668], [1.72, 5.985, 11.517], [1.356, 5.233, 15.337], [4.765, 6.659, 15.071]]}, "notes_on_the_results": {"known_limit": "Where our DFT code holds a lanthanide's 4f shell in the core, it uses pslibrary's PAW files with an added f projector. That projector was set by agreement with VASP, so a repeat in VASP isn't wholly independent. "}, "run_times": ["melt and quench of 2 cells with the learned potential PET-MAD, 64 runs (174 atoms): 2,765 to 5,926 s each on 4 vCPUs (AMD EPYC, Intel Xeon).", "r²SCAN relaxation in our DFT code, 128 runs (174 atoms): 174 to 1,104 s each on 16 vCPUs (AMD EPYC, Intel Xeon).", "HSE06 single point in our DFT code, 4 runs (174 atoms): 585 to 1,023 s each on 16 vCPUs (AMD EPYC, Intel Xeon)."]}